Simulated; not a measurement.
{"formula": "HoNiAl", "space_group": "P-62m", "property": "relaxed structure and formation energy", "method": {"name": "r²SCAN", "program": "our DFT code", "known_error": "On compounds of trivalent lanthanides with 4f in the core in our tests, it missed measured volumes by 1.5% and five formation enthalpies by 0.1 eV per atom on average. Its competing phases and elements may have used one too. Put on one zero, their energies agreed within 0.13 meV per atom in nine of ten, but about one magnetic run in fifty ended in another state."}, "notes": ["A learned potential took the relaxation's first steps, and DFT finished it. No distortion of lower symmetry was looked for, except any that an order of spins or orbitals brings, so the crystal may be unstable against one.", "The hull is built from a list of measured and predicted phases of these elements, in the same method. Most of those were relaxed by a learned potential and then loosely by DFT, which in a few left the potential's cell as it was.", "The states at the Fermi level are averaged over about 0.1 eV.", "A label such as Ni1 counts that element's sites, in the structure's order.", "The formation energy is relative to hcp Ho (taken without spin, though weak 5d moments would lower it by about 20 meV per atom), ferromagnetic fcc Ni and fcc Al.", "A real form can lie above another if it is made at high pressure or temperature. DFT can also misrank two forms, as r²SCAN puts rutile above anatase, and hcp Co above bcc.", "Ho is calculated as trivalent, with its 4f electrons held in the core, so their moment and levels are left out. Its PAW file is pslibrary's, regenerated with an added f projector that was set by agreement with VASP.", "Holding 4f in the core leaves false steps in formation energy from one lanthanide to the next. The energy above the hull mostly cancels these steps. A frozen 4f shell overstates the lanthanides' contraction. In our r²SCAN tests against measured cells, insulators' volumes were typically 2% too large with Pr or Nd and 1 to 2% too small with Dy to Tm, against 0.5% too large with Y, La or Lu."], "values": {"formation_energy_eV_per_atom": -0.631, "energy_above_hull_meV_per_atom": 7, "band_gap_eV": 0.0, "states_at_fermi_level_per_eV_per_atom": 0.76, "unenhanced_sommerfeld_coefficient_mJ_per_K2_per_mol_of_atoms": 1.79, "density_g_per_cm3": 7.87, "volume_Å3_per_atom": 17.63, "magnetic_order_without_4f_moments": "none", "dimensions_of_bonding": 3, "is_polar": false, "nearest_neighbours_Å": {"Ni–Al": 2.5, "Ho–Ni": 2.82}, "neighbours": {"Ho": "5 Ni (4 at 2.82 and 1 at 2.91 Å), 6 Al (2 at 3.06 and 4 at 3.16 Å) and 4 Ho at 3.62 Å", "Ni1": "6 Al at 2.50 Å and 3 Ho at 2.91 Å", "Ni2": "3 Al at 2.72 Å and 6 Ho at 2.82 Å", "Al": "4 Ni (2 at 2.50 and 2 at 2.72 Å), 2 Al at 2.84 Å and 6 Ho (2 at 3.06 and 4 at 3.16 Å)"}, "shortest_distances_of_other_pairs_Å": {"Ni–Ni": 3.79}, "lowest_mixture_of_other_formulas": [{"formula": "Ho2Ni2Al", "space_group": "Immm", "share_of_atoms": 0.556, "formation_energy_eV_per_atom": -0.571, "structure_is_from": "the Materials Project"}, {"formula": "HoNiAl2", "space_group": "Cmcm", "share_of_atoms": 0.444, "formation_energy_eV_per_atom": -0.691, "structure_is_from": "the Materials Project"}], "energy_above_that_mixture_meV_per_atom": -6}, "structure": {"cell": {"a": 6.956, "c": 3.787}, "sites": [["Ho", "3f", 0.4181, 0, 0], ["Ni", "1a", 0, 0, 0], ["Ni", "2d", "1/3", "2/3", 0.5], ["Al", "3g", 0.7645, 0, 0.5]], "relaxed_in": "r²SCAN", "before_relaxation": {"source": "a calculated one from the Materials Project", "space_group": "P-62m", "cell": {"a": 6.883, "c": 3.863}, "sites": [["Ho", "3f", 0.4174, 0, 0], ["Ni", "1a", 0, 0, 0], ["Ni", "2d", "1/3", "2/3", 0.5], ["Al", "3g", 0.7662, 0, 0.5]]}}, "measured": ["The measured Curie temperature of its Ho atoms is 14.5 K, with antiferromagnetic order below 12.5 K, by neutron diffraction and susceptibility, on a powder (Ehlers and Maletta, Zeitschrift für Physik B, 1997). The calculation holds the 4f electrons of Ho in the core, and so leaves out their moments."], "notes_on_the_results": {"notes": ["The crystal lies 7 meV per atom above another structure of this formula, one built by analogy with a form of HoNiGa, in space group Pnma. That structure has a formation energy of −0.638 eV per atom and 17.6 Å³ per atom, and is listed with 12 atoms in its primitive cell. On its own mesh of k-points, that structure's gap is zero in r²SCAN.", "The relaxed crystal is itself among the listed phases, one from the Materials Project, and the Materials Project or the COD lists a sample in its space group.", "No lower state came from starting with parallel spins."]}, "run_times": {"relaxation_and_ground_state": ["The learned potential PET-OMat, first guess at the structure, which DFT may not use (9 atoms): 11 s on 4 vCPUs (AMD EPYC).", "Our DFT code, r²SCAN single point, 5 runs (9 atoms): from 6 s (250 k-points, light settings) to 24 s (637 k-points) on 4 vCPUs, summing to 73 s.", "Our DFT code, r²SCAN relaxation, 2 runs (9 atoms, 6 steps): 36 s (270 k-points) and 36 s (637 k-points) on 4 vCPUs (Intel Xeon).", "Our DFT code, r²SCAN single point with band energies (9 atoms, 396 k-points, bands at 144 k-points): 37 s on 4 vCPUs (Intel Xeon Platinum 8488C).", "Together these used 13 vCPU-minutes."]}}